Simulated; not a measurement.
{"formula": "Mg3IrBi", "space_group": "Pmma", "property": "Bader charges", "method": {"name": "r²SCAN, with Bader's analysis of the density", "program": "our DFT code", "known_error": "In our tests on over 100 crystals, our DFT code's and VASP's mean charges of an element differed by 0.01 e in the median, and by about 0.3 e at most, in perchlorates, where our DFT code's match a calculation with all the electrons."}, "notes": ["A Bader charge is not an oxidation state: in a salt it's usually smaller, and in an alloy it also counts how the atoms share the space.", "Our own script averages the atoms' charges, and gives any maximum of the density on a bond between two like atoms of a non-metal or metalloid to those atoms.", "Electrons between the atoms, as in an electride, count as an atom's unless the density has a maximum there.", "The values leave out spin–orbit coupling."], "structure": {"cell": {"a": 8.71, "b": 3.104, "c": 8.022}, "sites": [["Mg", "2e", 0.25, 0, 0.0362], ["Mg", "4i", 0.0305, 0, 0.7316], ["Ir", "2b", 0, 0.5, 0], ["Bi", "2f", 0.25, 0.5, 0.4752]], "relaxed_in": "r²SCAN", "starting_structure": "a calculated one from the Alexandria database"}, "values": {"mean_charges_e": {"Mg": 1.51, "Ir": -3.13, "Bi": -1.4}, "mean_basin_volumes_Å3": {"Mg": 7.4, "Ir": 42.2, "Bi": 44.1}}, "ground_state": {"method": "r²SCAN", "program": "our DFT code", "energy_above_hull_meV_per_atom": 98, "magnetic_order": "none"}, "run_times": {"this_property": ["Our DFT code, r²SCAN single point with Bader charges (10 atoms, 384 k-points): 41 s on 4 vCPUs (AMD EPYC)."]}}